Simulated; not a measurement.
{"formula": "Y2CuAu3Ga4", "space_group": "P-4m2", "property": "optical response and colour of a metal", "method": {"name": "r²SCAN", "program": "dft", "known_error": "In our tests on 21 metals, its reflectance near 633 nm missed the measured one by 4 percentage points in the median, but by 19 to 28 in copper, TiN and AuAl₂, and in an earlier test by 38 in VN."}, "notes": ["The spectrum is that of independent particles, without local fields or spin–orbit coupling. The free electrons' damping isn't calculated, but taken as 0.1 eV. The transitions between bands are smeared by 0.1 eV, and their lifetimes, which would smooth peaks and dips, are left out.", "A reflectance is a flat surface's at normal incidence, and the colour is that of its mirror reflection in daylight. They and ε are means over polarisations. The film is free-standing and has that mean ε, and the sunlight is AM1.5G. The sphere is far smaller than the wavelength, and a value for a range is a mean over photon energy. The dip is the lowest clear local minimum from 390 to 750 nm, and its place is only rough.", "r²SCAN puts the filled d bands of Au too high, so any transitions from them begin too low, in a true metal by some tenths of an eV.", "The lowest plasmon is taken as the first energy at which ε₁ rises through zero with an ε₂ under 2, or under 5 if that zero is sharp. The strongest peak of energy loss can lie far higher. Over 8 eV ε₁ often grazes zero, so the plasmon can be many eV wide, and another zero could have counted. Its energy hasn't been tested against measurement."], "structure": {"cell": {"a": 4.205, "c": 10.715}, "sites": [["Y", "2g", 0, 0.5, 0.2408], ["Cu", "1a", 0, 0, 0], ["Au", "1b", 0.5, 0.5, 0], ["Au", "2g", 0, 0.5, 0.6403], ["Ga", "1c", 0.5, 0.5, 0.5], ["Ga", "1d", 0, 0, 0.5], ["Ga", "2g", 0, 0.5, 0.8716]], "relaxed_in": "r²SCAN", "starting_structure": "a calculated one from the Alexandria database"}, "values": {"unscreened_plasma_energy_of_free_electrons_eV": 5.63, "least_unscreened_plasma_energy_over_polarisations_eV": 5.25, "polarisation_of_plasmon_and_onset": "none, as they are those of the mean ε", "lowest_plasmon_eV": 13.63, "interband_onset_eV": null, "reflectance_percent": {"450 nm": 44, "550 nm": 52, "633 nm": 61, "650 nm": 63}, "permittivity_at_633_nm": {"ε1": -6.8, "ε2": 14}, "dip_in_reflectance": {"wavelength_nm": 430, "reflectance_percent": 43}, "interband_ε2": {"0.5 eV": 56, "0.75 eV": 37, "1 eV": 20, "1.25 eV": 15, "1.5 eV": 18, "2 eV": 13, "3 eV": 11, "5 eV": 6.9}, "plasmonic_quality_−ε1/ε2_at_633_nm": 0.5, "colour_CIELAB": {"L*": 78, "a*": 2, "b*": 9, "C*": 9}, "sunlight_absorbed_by_an_opaque_piece_percent": 37, "daylight_through_a_10_nm_film_percent": 33, "width_of_hyperbolic_range_eV": 0.0, "absorption_of_a_small_sphere_in_water_um2_per_um3": {"400 to 700 nm": 21, "700 to 1350 nm": 5.7}, "mean_interband_ε2_from_800_to_2500_nm": 27}, "ground_state": {"method": "r²SCAN", "program": "dft", "energy_above_hull_meV_per_atom": 11, "magnetic_order": "none"}, "notes_on_the_results": {"notes": ["The free electrons' plasma energy is 5.63 eV (5.8 across c and 5.3 along c). The mean ε₁ first rises through zero at 2.80 eV, but with an ε₂ of 10 that is too damped to count as a plasmon. The lowest zero that is sharp, or has little loss, is the plasmon at 13.63 eV.", "Up to 8 eV, the mean ε₂ of the transitions between bands has a local peak of 20 at 1.6 eV. It is already over 1 at 0.3 eV, the lowest energy that is looked at, so no onset is given. A clear window, in which it stays under 1 just above the plasmon, is looked for only where the plasmon lies under 5 eV.", "At 633 nm, depending on the polarisation, it reflects 59% across c and 65% along c, a contrast of 6 points.", "The absorption of a small sphere of it in water has no strong, clear peak between 0.5 and 5 eV, but rises to 75 μm² per μm³ by 5 eV. The sphere's plasmon needs ε₁ near −3.5 and a small ε₂.", "From 2.37 eV to 2.91 eV, ε₁ is negative for one polarisation and positive for another, and that is the widest of several such stretches. But to count as hyperbolic it has to be larger in size than ε₂ in both, and no such range is 0.05 eV wide. Within that stretch it comes nearest at 2.74 eV, where ε is −1.7 + 9.7i across c and 1.8 + 11i along c."]}, "run_times": {"this_property": ["r²SCAN single point with independent-particle optics (10 atoms, 300 k-points, 75-point k-mesh for the optics, 144 bands, k·p interpolation between the k-points): 82 s on 4 vCPUs (AMD EPYC)."]}}